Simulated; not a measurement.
{"title": "First ligand exchange, on GaN(10-10), with one NH₂ on each top Ga and one H on each top N: GaMe₃ binds at N–H and loses Me as CH₄", "sort": "first ligand exchange", "process": "Steps of this sort occur in a precursor's half-cycle of atomic layer deposition. These molecules and this surface are one of many combinations that were calculated for comparison, and need not be a working process.", "equation": "N–H* + GaMe₃ → N–GaMe₂* + CH₄", "notation": "A star marks what is bound to the surface. Me is methyl.", "surface": "GaN(10-10), with one NH₂ on each top Ga and one H on each top N", "molecules": ["GaMe₃, trimethylgallium (TMGa)", "CH₄, methane"], "series": [{"series": "on several surfaces: GaMe₃ binds at X–H and loses Me as CH₄", "what_changes": "the surface", "here": "GaN(10-10), with one NH₂ on each top Ga and one H on each top N"}, {"series": "on GaN(10-10), with one NH₂ on each top Ga and one H on each top N: MMe₃ binds at N–H and loses Me as CH₄", "what_changes": "the central atom M", "here": "Ga"}, {"series": "on GaN(10-10), with one NH₂ on each top Ga and one H on each top N: GaL₃ binds at N–H and loses L as HL", "what_changes": "the ligand L", "here": "Me"}, {"series": "on GaN(10-10), with one NH₂ on each top Ga and one H on each top N: GaMe₃ loses one Me after another, the first as it arrives from the gas", "what_changes": "the number of ligands already lost", "here": 0}], "method": {"slab": "The slab was cut from the bulk crystal, with 4 bilayers and the same ending on its back. That and the lowest 2 bilayers are held. The best arrangements from annealing with the learned potential PET-MAD-S were at most 0.01 eV lower in DFT. The cell has r²SCAN+rVV10's own lattice constants. For this record DFT relaxed all but the 72 held atoms of the slab's 144 (Ga₄₈N₆₀H₃₆), in a periodic cell of 10.85 by 10.35 Å at 118° (0.99 nm²) that is 30 Å high.", "dft": "Plane-wave PAW DFT in our DFT code, with a cutoff of 510 eV (around which the plane waves fade out), the Γ point alone, Gaussian smearing of 0.01 eV and a dipole correction. Each gas is one molecule in a box, at the same cutoff. Structures were converged on r²SCAN+rVV10's own forces, to 0.03 eV/Å unless a doubt says otherwise, by our optimiser, in which a learned potential only chooses the next point. Each energy is then a single point with a search for lower electronic states, magnetic ones included. The values in HSE06-D3(BJ), rev-vdW-DF2, RPBE and ωB97M-V are such single points on r²SCAN+rVV10's structures, and not those methods' own minima or saddles. RPBE has no dispersion term, so can put a state that dispersion binds, as it does a large adsorbed molecule, far too high.", "search": "Paths were searched with the potential PET-MAD (PET-MAD-S 1.6, learned from r²SCAN without spin), with D3(BJ) added. From 28 choices of reacting atoms it relaxed 224 poses with the bonds half made, tried to climb from 36 of them to saddles, and drove the bonds from 20 other starts, and found 30 paths, repeats included. The choices were of these sorts: at an NH₂ bonded to one Ga, with that group's own hydrogen; at an NH bonded to three Ga, with that group's own hydrogen; at an NH₂ bonded to one Ga, with the proton of a neighbour, an NH₂ bonded to one Ga; at an NH bonded to three Ga, with the proton of a neighbour, an NH₂ bonded to one Ga; at an NH₂ bonded to one Ga, with the proton of a neighbour, an NH bonded to three Ga; at an NH bonded to three Ga, with that group's own hydrogen, from a start that also touches an NH₂ bonded to one Ga; at an NH₂ bonded to one Ga, with that group's own hydrogen, from a start that also touches an NH bonded to three Ga; at an NH₂ bonded to one Ga, with that group's own hydrogen, from a start that also touches an NH₂ bonded to one Ga; and 1 more. A second learned potential made 176 further searches for saddles and relaxed 200 poses of the adsorbed gas. The path that is given began as the second potential's proposal. 10 of the lowest paths were then tried in DFT. The record gives one that runs downhill from the gas if there is one, and otherwise the lowest, preferring those without side reactions. Each saddle has a negative curvature in DFT, and was followed down on both sides. A lower path, or another reaction altogether, may exist. Any barrier between the gas and the path's start wasn't searched for in DFT.", "zero_point_terms": "They are harmonic, from the vibrations of 15 atoms at and around the reacting bonds, with all the others held. Each is for r²SCAN+rVV10's own states, and needn't suit a method whose value is between others. None is given for a value whose free molecule isn't wholly among those atoms.", "warnings": "The optimiser's points go through the program's interface for dynamics, which can warn of a trajectory's energy whenever the search jumps to an unrelated structure. A real change of electronic state at a given structure shows against its single point, and is then listed as a doubt."}, "known_errors": ["This sort of step missed our check against measurements. Against 4 measured apparent activation energies, of silanes with silica's OH and of water with Al–CH₃, with zero-point terms added, r²SCAN+rVV10 was off by 0.27 eV on average (31% of their mean size), and too low in 2. On the same structures the error was 0.26 eV (30%) in HSE06-D3(BJ), 0.28 eV (33%) in rev-vdW-DF2, 0.48 eV (56%) in RPBE. Of 5 differences over 0.3 eV between those cases, r²SCAN+rVV10 had the right sign in 3, and was off by 0.45 eV (55%) on average. One reference was measured in supercritical CO₂, and one is our slope through two measured rates. No barrier of a metal precursor, or on a nitride, was checked. As a rough test of energies, one molecule's ligand exchanges in r²SCAN+rVV10 released this share of a whole cycle's measured heat, which includes the film's condensation: 72% for Al₂O₃.", "In 97 random steps of this kind, searched with one potential, a second search with twice the tries found a path more than 0.1 eV lower, or one with no barrier, in 16, where barriers averaged 0.9 eV. Three slower ones hadn't ended, and neither search can find a mechanism that wasn't among its routes.", "On our structures, mostly of non-metals, VASP's single points repeated 133 of r²SCAN+rVV10's barriers to 0.008 eV on average (1% of their mean size), and 159 reaction energies to 0.012 eV (1%). A finer k-mesh moved such values by under 0.01 eV on average (under 1%), and by 0.17 eV at most.", "Energies are electronic ones, extrapolated to no smearing, with no zero-point, thermal or entropy terms and no spin–orbit coupling. They hold for this slab and coverage, and the slab's size wasn't varied for this case."], "doubts": ["Some of these results are doubtful; see the notes after them."], "reacting_bonds": {"site_and_mechanism": "at an NH₂ bonded to one Ga, with the proton of a neighbour, an NH₂ bonded to one Ga", "bonds_to_form": ["H104–C146", "Ga145–N109"], "bonds_to_break": ["N103–H104", "Ga145–C146"], "pairs_that_the_search_drew_together": ["H111–N103"], "bonds_free_to_break_or_stay": ["N109–H111"]}, "outcome": "One saddle was found on the path.", "values": [{"quantity": "barrier", "definition": "The energy of the saddle less that of the path's start.", "eV": {"r²SCAN+rVV10": 1.43, "HSE06-D3(BJ)": 1.49, "rev-vdW-DF2": 1.36, "RPBE": 1.34, "ωB97M-V": 1.63}, "agreement": "The slab's 4 methods with dispersion span 0.27 eV, or 19% of r²SCAN+rVV10's value.", "zero_point_term_to_add_eV": {"r²SCAN+rVV10": -0.14}}, {"quantity": "saddle's energy from the gas", "definition": "The energy of the saddle less that of the reactants apart. It's negative where the saddle lies below the gas's level.", "eV": {"r²SCAN+rVV10": 0.24, "HSE06-D3(BJ)": 0.28, "rev-vdW-DF2": 0.44, "RPBE": 1.49, "ωB97M-V": 0.47}, "agreement": "The slab's 4 methods with dispersion agree on the sign, and span 0.23 eV, or 96% of r²SCAN+rVV10's value. RPBE, without dispersion, has the same sign as r²SCAN+rVV10."}, {"quantity": "reverse barrier", "definition": "The energy of the saddle less that of the path's end.", "eV": {"r²SCAN+rVV10": 1.81, "HSE06-D3(BJ)": 1.89, "rev-vdW-DF2": 1.76, "RPBE": 1.92, "ωB97M-V": 1.98}, "agreement": "The slab's 4 methods with dispersion span 0.22 eV, or 12% of r²SCAN+rVV10's value.", "zero_point_term_to_add_eV": {"r²SCAN+rVV10": -0.1}}, {"quantity": "largest rise", "definition": "Each method's own largest rise from one state to a later one, between the reactants and the products, among the states that it calculated. In r²SCAN+rVV10 it's from the path's start to the saddle.", "eV": {"r²SCAN+rVV10": 1.43, "HSE06-D3(BJ)": 1.49, "rev-vdW-DF2": 1.36, "RPBE": 1.49, "ωB97M-V": 1.63}, "agreement": "The slab's 4 methods with dispersion span 0.27 eV, or 19% of r²SCAN+rVV10's value.", "zero_point_term_to_add_eV": {"r²SCAN+rVV10": -0.14}}, {"quantity": "adsorption energy", "definition": "The energy of the path's start less that of the reactants apart. It's negative where the gas binds, before it reacts. Only places near the reacting sites were searched.", "eV": {"r²SCAN+rVV10": -1.18, "HSE06-D3(BJ)": -1.21, "rev-vdW-DF2": -0.92, "RPBE": 0.15, "ωB97M-V": -1.17}, "agreement": "The slab's 4 methods with dispersion agree on the sign, and span 0.29 eV, or 25% of r²SCAN+rVV10's value. RPBE, without dispersion, has the opposite sign to r²SCAN+rVV10."}, {"quantity": "reaction energy", "definition": "The energy of the products apart less that of the reactants apart. It's negative where the step releases energy. The surface after was relaxed from this path's end, and may not be in its lowest form.", "eV": {"r²SCAN+rVV10": -1.36, "HSE06-D3(BJ)": -1.4, "rev-vdW-DF2": -1.15, "RPBE": -0.56, "ωB97M-V": -1.3}, "agreement": "The slab's 4 methods with dispersion agree on the sign, and span 0.25 eV, or 18% of r²SCAN+rVV10's value. RPBE, without dispersion, has the same sign as r²SCAN+rVV10."}, {"quantity": "reaction energy to the lowest product found", "definition": "The same equation's energy, to the lowest product of a separate search over sites and conformers, which a learned potential proposed and DFT relaxed. No path to that product was calculated. This case's series take this value. Its route or site, before it relaxed: at an NH bonded to three Ga, with that group's own hydrogen. In it N93 is bonded to Ga76, Ga78, Ga87 and Ga145; Ga145 is bonded to C146, N93, C154 and N106.", "eV": {"r²SCAN+rVV10": -1.82, "HSE06-D3(BJ)": -1.85, "rev-vdW-DF2": -1.56, "RPBE": -0.57, "ωB97M-V": -1.77}, "agreement": "The slab's 4 methods with dispersion agree on the sign, and span 0.29 eV, or 16% of r²SCAN+rVV10's value. RPBE, without dispersion, has the same sign as r²SCAN+rVV10."}, {"quantity": "reaction energy before anything leaves", "definition": "The energy of the path's end less that of the reactants apart.", "eV": {"r²SCAN+rVV10": -1.56, "HSE06-D3(BJ)": -1.62, "rev-vdW-DF2": -1.32, "RPBE": -0.43, "ωB97M-V": -1.51}, "agreement": "The slab's 4 methods with dispersion agree on the sign, and span 0.30 eV, or 19% of r²SCAN+rVV10's value. RPBE, without dispersion, has the same sign as r²SCAN+rVV10."}, {"quantity": "desorption energy of what leaves", "definition": "The energy of the products apart less that of the path's end. It includes the surface's relaxation afterwards, and no barrier to it was searched for.", "eV": {"r²SCAN+rVV10": 0.2, "HSE06-D3(BJ)": 0.22, "rev-vdW-DF2": 0.17, "RPBE": -0.13, "ωB97M-V": 0.21}, "agreement": "The slab's 4 methods with dispersion agree on the sign, and span 0.05 eV, or 25% of r²SCAN+rVV10's value. RPBE, without dispersion, has the opposite sign to r²SCAN+rVV10.", "zero_point_term_to_add_eV": {"r²SCAN+rVV10": -0.04}}], "rate_constants": {"about": "log₁₀ of rates in s⁻¹ over one saddle at one site, by harmonic transition-state theory. Each takes its method's energies, and r²SCAN+rVV10's quantum vibrations of the atoms that the zero-point terms cover, with those under 50 cm⁻¹ raised to that. The spread is that of the methods with dispersion. It isn't the whole error, since tunnelling, other paths, anharmonic motion and the other atoms' entropy are left out. None is given where a barrier is too low for the theory, or from a molecule that the method binds by under 3kT. They haven't been checked against measurements, and aren't rates of growth or etching.", "tables": [{"of": "From the path's start over the saddle. The molecule can desorb instead, so this doesn't rank gases by how readily they react.", "rates": [{"celsius": 100, "log10_per_second": {"r²SCAN+rVV10": -4.9, "HSE06-D3(BJ)": -5.7, "rev-vdW-DF2": -4.0, "RPBE": null, "ωB97M-V": -7.7}, "spread_in_decades": 3.7}, {"celsius": 200, "log10_per_second": {"r²SCAN+rVV10": -1.2, "HSE06-D3(BJ)": -1.8, "rev-vdW-DF2": -0.4, "RPBE": null, "ωB97M-V": -3.4}, "spread_in_decades": 3.0}, {"celsius": 300, "log10_per_second": {"r²SCAN+rVV10": 1.2, "HSE06-D3(BJ)": 0.7, "rev-vdW-DF2": 1.8, "RPBE": null, "ωB97M-V": -0.6}, "spread_in_decades": 2.4}, {"celsius": 400, "log10_per_second": {"r²SCAN+rVV10": 2.9, "HSE06-D3(BJ)": 2.5, "rev-vdW-DF2": 3.5, "RPBE": null, "ωB97M-V": 1.4}, "spread_in_decades": 2.1}]}, {"of": "Backwards from the path's end over the saddle. The molecule can desorb instead, so this doesn't rank gases by how readily they react.", "rates": [{"celsius": 100, "log10_per_second": {"r²SCAN+rVV10": -11.8, "HSE06-D3(BJ)": -13.0, "rev-vdW-DF2": -11.1, "RPBE": null, "ωB97M-V": -14.1}, "spread_in_decades": 3.0}, {"celsius": 200, "log10_per_second": {"r²SCAN+rVV10": -7.0, "HSE06-D3(BJ)": -7.9, "rev-vdW-DF2": -6.5, "RPBE": null, "ωB97M-V": -8.8}, "spread_in_decades": 2.3}, {"celsius": 300, "log10_per_second": {"r²SCAN+rVV10": -3.9, "HSE06-D3(BJ)": -4.6, "rev-vdW-DF2": null, "RPBE": null, "ωB97M-V": -5.4}}]}]}, "notes": ["Where two minima follow each other on the path, the saddle between them wasn't located. They can differ in conformation or in bonding."], "states": {"about": "All of these are r²SCAN+rVV10's, unless a key names another method. An atom's number is its place in the cell, and a bonded neighbour is any atom within about 1.3 times the sum of the covalent radii, which at a saddle can be a mere contact. Energies count from the surface before the step, with any arriving gas far away. An imaginary wavenumber is from DFT's curvature along a direction that the optimiser's model gave, so its size is a lower limit. Stiff vibrations are the harmonic ones above 1300 cm⁻¹, of the atoms around the reacting bonds alone. A slab's gap and edges are those of the whole thin slab at its k-points, surface states and underside included, so they aren't the material's own. Where a molecule has no bound empty level, its LUMO is a state of its box. The dipole is the whole cell's, and is positive where its positive end is on top.", "in_order": [{"state": "the surface before the step", "is": "a minimum", "lengths_Å": {"N103–H104": 1.01, "H111–N103": 2.25, "N109–H111": 1.02}, "stiff_vibrations_per_cm": [1569, 1591, 3426, 3434, 3539, 3541], "bonded_neighbours_Å": {"N103": "H104 1.01, H105 1.02, Ga87 1.89", "H104": "N103 1.01", "N109": "H110 1.01, H111 1.02, Ga89 1.89", "H111": "N109 1.02"}, "bader_charges_e": {"N103": -1.31, "H104": 0.34, "N109": -1.31, "H111": 0.38}, "gap_eV": {"r²SCAN+rVV10": 2.59, "HSE06-D3(BJ)": 3.58}, "band_edges_from_the_vacuum_eV": {"r²SCAN+rVV10": {"highest_filled": -5.07, "lowest_empty": -2.48}, "HSE06-D3(BJ)": {"highest_filled": -5.7, "lowest_empty": -2.12}}, "dipole_e_Å": 0.32}, {"state": "the arriving gas", "is": "a molecule of GaC₃H₉", "lengths_Å": {"Ga145–C146": 1.96}, "stiff_vibrations_per_cm": [1450, 1453, 3019, 3088, 3118], "bonded_neighbours_Å": {"Ga145": "C146 1.96, C150 1.96, C154 1.96", "C146": "H149 1.09, H147 1.09, H148 1.09, Ga145 1.96"}, "bader_charges_e": {"Ga145": 1.31, "C146": -0.41}, "homo_lumo_gap_eV": {"r²SCAN+rVV10": 5.43, "HSE06-D3(BJ)": 6.16}}, {"state": "the path's start", "is": "a minimum", "energy_eV": -1.18, "lengths_Å": {"H104–C146": 2.45, "Ga145–N109": 2.12, "N103–H104": 1.02, "Ga145–C146": 1.99, "H111–N103": 2.36, "N109–H111": 1.02}, "bonded_neighbours_Å": {"N103": "H104 1.02, H105 1.02, Ga87 1.88", "H104": "N103 1.02", "N109": "H111 1.02, H110 1.02, Ga89 1.93, Ga145 2.12", "H111": "N109 1.02", "Ga145": "C150 1.98, C146 1.99, C154 2.00, N109 2.12", "C146": "H149 1.09, H148 1.09, H147 1.09, Ga145 1.99"}, "bader_charges_e": {"N103": -1.33, "H104": 0.36, "N109": -1.31, "H111": 0.39, "Ga145": 1.38, "C146": -0.39, "sum over the atoms from the gas": -0.11}, "gap_eV": {"r²SCAN+rVV10": 2.6, "HSE06-D3(BJ)": 3.6}, "dipole_e_Å": -0.16}, {"state": "intermediate 1", "is": "a minimum", "energy_eV": -0.41, "lengths_Å": {"H104–C146": 2.34, "Ga145–N109": 2.02, "N103–H104": 1.02, "Ga145–C146": 2.01, "H111–N103": 1.09, "N109–H111": 1.72}}, {"state": "the saddle", "is": "a saddle", "energy_eV": 0.24, "lengths_Å": {"H104–C146": 1.42, "Ga145–N109": 1.93, "N103–H104": 1.34, "Ga145–C146": 2.24, "H111–N103": 1.02, "N109–H111": 2.27}, "angles_deg": {"N103–H104–C146": 168, "Ga145–C146–H104": 73, "C146–Ga145–N109": 110, "H111–N109–Ga145": 84}, "imaginary_wavenumber_per_cm": 1201, "bonded_neighbours_Å": {"N103": "H111 1.02, H105 1.02, H104 1.34, Ga87 1.92", "H104": "N103 1.34", "N109": "H110 1.02, Ga89 1.86, Ga145 1.93", "H111": "N103 1.02", "Ga145": "N109 1.93, C150 1.97, C154 2.00, C146 2.24", "C146": "H147 1.09, H148 1.10, H149 1.10, Ga145 2.24"}, "bader_charges_e": {"N103": -1.29, "H104": 0.4, "N109": -1.47, "H111": 0.4, "Ga145": 1.45, "C146": -0.46}, "gap_eV": {"r²SCAN+rVV10": 2.24, "HSE06-D3(BJ)": 3.17}, "dipole_e_Å": -0.04}, {"state": "the path's end", "is": "a minimum", "energy_eV": -1.56, "lengths_Å": {"H104–C146": 1.09, "Ga145–N109": 1.9, "N103–H104": 3.32, "Ga145–C146": 4.71, "H111–N103": 1.02, "N109–H111": 3.91}, "bonded_neighbours_Å": {"N103": "H105 1.02, H111 1.02, Ga87 1.94, Ga145 2.07", "H104": "C146 1.09", "N109": "H110 1.02, Ga89 1.84, Ga145 1.90", "H111": "N103 1.02", "Ga145": "N109 1.90, N103 2.07, C154 1.98, C150 1.99", "C146": "H147 1.09, H148 1.09, H149 1.09, H104 1.09"}, "bader_charges_e": {"N103": -1.31, "H104": 0.0, "N109": -1.5, "H111": 0.41, "Ga145": 1.5, "C146": -0.01}, "gap_eV": {"r²SCAN+rVV10": 2.0, "HSE06-D3(BJ)": 2.94}, "dipole_e_Å": 0.03, "other_bonds_since_the_reactants": "N103–Ga145 formed"}, {"state": "the surface after the step", "is": "a minimum", "lengths_Å": {"Ga145–N109": 1.91, "H111–N103": 1.02, "N109–H111": 3.92}, "stiff_vibrations_per_cm": [1604, 3349, 3475, 3514], "bonded_neighbours_Å": {"N103": "H105 1.02, H111 1.02, Ga87 1.94, Ga145 2.07", "N109": "H110 1.02, Ga89 1.84, Ga145 1.91", "H111": "N103 1.02", "Ga145": "N109 1.91, N103 2.07, C154 1.98, C150 1.99"}, "bader_charges_e": {"N103": -1.31, "N109": -1.5, "H111": 0.41, "Ga145": 1.5}, "gap_eV": {"r²SCAN+rVV10": 1.98, "HSE06-D3(BJ)": 2.92}, "band_edges_from_the_vacuum_eV": {"r²SCAN+rVV10": {"highest_filled": -5.05, "lowest_empty": -3.07}, "HSE06-D3(BJ)": {"highest_filled": -5.65, "lowest_empty": -2.73}}, "dipole_e_Å": -0.01, "other_bonds_since_the_reactants": "N103–Ga145 formed"}, {"state": "the leaving gas", "is": "a molecule of CH₄", "lengths_Å": {"H104–C146": 1.09}, "bonded_neighbours_Å": {"H104": "C146 1.09", "C146": "H104 1.09, H149 1.09, H148 1.09, H147 1.09"}, "bader_charges_e": {"H104": -0.01, "C146": 0.02}, "homo_lumo_gap_eV": {"r²SCAN+rVV10": 9.74, "HSE06-D3(BJ)": 10.18}}]}, "structures": {"about": "Positions in Å of the reacting groups and the atoms that hold them, with the vacuum along +z. The slab is periodic in its plane, so two bonded atoms may be printed a cell apart. The minima and saddles are r²SCAN+rVV10's.", "the path's start": "Ga87 0.50 9.05 17.60; Ga89 3.29 10.60 17.57; N103 0.94 8.39 19.31; H104 1.07 9.13 19.99; H105 0.13 7.86 19.63; N109 3.59 10.09 19.41; H110 4.59 9.97 19.55; H111 3.14 9.19 19.58; Ga145 3.05 11.21 21.13; C146 1.07 11.35 21.03; H147 0.73 11.46 19.99; H148 0.76 12.26 21.55; H149 0.52 10.52 21.48; C150 3.86 10.02 22.49; H151 4.95 9.93 22.36; H152 3.44 9.01 22.45; H153 3.69 10.40 23.50; C154 3.88 13.01 20.86; H155 4.92 13.12 21.17; H156 3.79 13.30 19.81; H157 3.29 13.73 21.44", "the saddle": "Ga87 0.51 9.08 17.55; Ga89 3.31 10.56 17.64; N103 0.92 8.75 19.40; H104 0.99 9.88 20.11; H105 0.23 8.12 19.81; N109 3.62 9.84 19.33; H110 4.64 9.90 19.47; H111 1.87 8.42 19.52; Ga145 2.96 10.59 20.98; C146 0.79 11.12 20.78; H147 0.94 12.06 20.24; H148 0.86 11.34 21.85; H149 -0.27 10.85 20.65; C150 3.03 9.24 22.42; H151 4.06 8.95 22.62; H152 2.48 8.33 22.13; H153 2.60 9.60 23.35; C154 3.61 12.46 21.26; H155 4.63 12.48 21.66; H156 3.60 13.00 20.31; H157 2.98 13.01 21.96", "the path's end": "Ga87 0.49 9.10 17.53; Ga89 3.30 10.54 17.64; N103 0.67 8.76 19.43; H104 -1.65 10.63 20.89; H105 0.05 9.44 19.89; N109 3.61 9.76 19.28; H110 4.45 10.12 19.72; H111 0.21 7.87 19.63; Ga145 2.41 8.98 20.53; C146 -2.08 9.93 21.60; H147 -2.32 10.46 22.52; H148 -1.37 9.13 21.83; H149 -3.00 9.52 21.18; C150 2.91 7.10 20.94; H151 3.66 7.06 21.74; H152 3.34 6.61 20.07; H153 2.05 6.51 21.28; C154 1.83 10.19 21.99; H155 2.69 10.53 22.57; H156 1.34 11.08 21.59; H157 1.13 9.71 22.69"}, "notes_on_the_results": {"doubts": ["Intermediate 1 lies 0.77 eV above the path's start. No path up to it was converged, so a higher saddle may lie there."]}, "run_times": ["search for the step's paths with the learned potential PET-MAD and D3(BJ) (157 atoms): 13,084 s on 16 vCPUs (AMD EPYC).", "first guesses at the step's saddles with the learned potential PET-MAD and D3(BJ) (157 atoms): 319 s on 16 vCPUs (AMD EPYC).", "searches for saddles and their ends with a learned potential, and not DFT, 3 runs (157 atoms): 46 to 272 s each on one shared H100.", "turning groups about their bonds, with no energies: 3 s on 4 vCPUs (AMD EPYC).", "relaxations with a learned potential, and not DFT, 2 runs (152 to 157 atoms): 46 to 62 s each on one shared H100.", "checks of the proposed structures with the learned potential PET-MAD and D3(BJ), 2 runs (157 atoms): 44 to 479 s each on 8 vCPUs (AMD EPYC).", "r²SCAN+rVV10 relaxation in our DFT code, with the learned potential PET-MAD choosing the steps, 11 runs (144 to 157 atoms): 46 to 203 s each on 16 vCPUs (AMD EPYC, Intel Xeon).", "r²SCAN+rVV10 single point in our DFT code, with a search for lower electronic states, 15 runs (144 to 157 atoms): 43 to 87 s each on 16 vCPUs (AMD EPYC, Intel Xeon).", "r²SCAN+rVV10 relaxation of a molecule in our DFT code, with the learned potential PET-MAD choosing the steps, 3 runs (5 to 13 atoms): 25 to 26 s each on 8 vCPUs (AMD EPYC, Intel Xeon).", "r²SCAN+rVV10 single point of a molecule in our DFT code, with a search for lower electronic states, 3 runs (5 to 13 atoms): 27 to 33 s each on 8 vCPUs (AMD EPYC, Intel Xeon).", "r²SCAN+rVV10 search for saddles and their ends in our DFT code, with the learned potential PET-MAD choosing the steps, 3 runs (157 atoms): 142 to 1,769 s each on 16 vCPUs (AMD EPYC).", "search for the lowest product with the learned potential PET-MAD and D3(BJ) (157 atoms): 835 s on 16 vCPUs (AMD EPYC).", "rev-vdW-DF2 single point in our DFT code, with a search for lower electronic states, 2 runs (144 to 152 atoms): 48 to 63 s each on 16 vCPUs (AMD EPYC).", "RPBE single point in our DFT code, with a search for lower electronic states, 2 runs (144 to 152 atoms): 31 to 35 s each on 16 vCPUs (AMD EPYC).", "HSE06-D3(BJ) single point in our DFT code, with a search for lower electronic states, 2 runs (144 to 152 atoms): 14 to 19 s each on one H200.", "ωB97M-V single point in our DFT code, with a search for lower electronic states, 2 runs (144 to 152 atoms): 28 to 33 s each on one H200.", "rev-vdW-DF2 single point of a molecule in our DFT code, with a search for lower electronic states, 2 runs (5 to 13 atoms): 20 to 32 s each on 8 vCPUs (AMD EPYC, Intel Xeon).", "RPBE single point of a molecule in our DFT code, with a search for lower electronic states, 2 runs (5 to 13 atoms): 8 to 15 s each on 8 vCPUs (AMD EPYC, Intel Xeon).", "HSE06-D3(BJ) single point of a molecule in our DFT code, with a search for lower electronic states, 2 runs (5 to 13 atoms): 17 to 29 s each on 8 vCPUs (AMD EPYC, Intel Xeon).", "ωB97M-V single point of a molecule in our DFT code, with a search for lower electronic states, 2 runs (5 to 13 atoms): 55 to 85 s each on 8 vCPUs (AMD EPYC).", "rev-vdW-DF2 single points on 4 structures in our DFT code, with a search for lower electronic states (157 atoms): 241 s on 16 vCPUs (AMD EPYC).", "RPBE single points on 4 structures in our DFT code, with a search for lower electronic states (157 atoms): 133 s on 16 vCPUs (AMD EPYC).", "HSE06-D3(BJ) single points on 4 structures in our DFT code, with a search for lower electronic states (157 atoms): 73 s on one H200.", "ωB97M-V single points on 4 structures in our DFT code, with a search for lower electronic states (157 atoms): 131 s on one H200.", "r²SCAN+rVV10 force constants by finite differences in our DFT code, 5 runs (144 to 157 atoms): 328 to 637 s each on 16 vCPUs (AMD EPYC).", "r²SCAN+rVV10 force constants by finite differences in our DFT code, 2 runs (5 to 13 atoms): 103 to 278 s each on 8 vCPUs (AMD EPYC)."]}